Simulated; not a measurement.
{"formula": "LiMnPO4", "space_group": "Pnma", "property": "effective masses", "method": {"name": "r²SCAN+U without spin–orbit coupling or phonons, as the bare bands' conductivity masses, averaged over each edge's carriers at 300 K", "program": "The DFT code and BoltzTraP2 26.3.1"}, "notes": ["A carrier's mass is the harmonic mean over directions.", "The distance to the next band is the least at one k-point, among the states within 0.1 eV of the edge.", "The moments are held in their order, which a real crystal may have lost at 300 K. Another order, even of nearly the same energy, can halve or double a heavy mass.", "Values are capped at 50 mₑ. A heavier mass is only rough, and the interpolation's noise can make it far too light.", "These masses can depend strongly on the U, and with the same U two codes differed by a quarter in one of our tests. Real carriers in such a crystal may hop as small polarons, which are left out.", "Coordinates of k are in the reciprocal axes of the conventional cell.", "The remaining notes are on the crystal's structure and ground state.", "In our tests on oxides of divalent Mn or Ni, the gap in r²SCAN with a U was mostly too narrow, by up to 1.8 eV.", "r²SCAN+U can choose the wrong magnetic order, or give one to a crystal that really has none."], "caution": "Some of these results are doubtful; see the notes after them.", "structure": {"cell": {"a": 10.44, "b": 6.105, "c": 4.728}, "sites": [["Li", "4a", 0, 0, 0], ["Mn", "4c", 0.2192, 0.25, 0.47], ["P", "4c", 0.4091, 0.25, 0.9087], ["O", "4c", 0.046, 0.25, 0.7141], ["O", "4c", 0.4054, 0.25, 0.2311], ["O", "8d", 0.1603, 0.549, 0.2762]], "relaxed_in": "r²SCAN+U (U = 1.7 eV on Mn)", "starting_structure": "a measured one from the Crystallography Open Database"}, "values": {"electron_mass_mₑ": 0.55, "electron_masses_by_direction_mₑ": {"along a": 0.52, "along b": 0.53, "along c": 0.61}, "electron_density_of_states_mass_mₑ": 0.54, "effective_density_of_conduction_states_at_300_K_per_cm3": 1e+19, "conduction_bottom_at": "Γ", "distance_to_the_next_conduction_band_of_its_spin_eV": 0.64, "hole_mass_mₑ": 6.4, "hole_masses_by_direction_mₑ": {"along a": 3.6, "along b": 5.7, "along c": "over 50"}, "hole_density_of_states_mass_mₑ": 8.6, "effective_density_of_valence_states_at_300_K_per_cm3": 6.3e+20, "valence_top_at": "zone-boundary point k = (0, 0.5, 0)", "distance_to_the_next_valence_band_of_its_spin_eV": 0.01}, "ground_state": {"method": "r²SCAN+U", "program": "dft", "energy_above_hull_meV_per_atom": 0, "magnetic_order": "antiferromagnetic"}, "notes_on_the_results": {"notes": ["Holes, whose edge lies at the zone-boundary point k = (0, 0.5, 0): 3.58 mₑ along a, 5.69 along b and 81 along c, with a harmonic mean of 6.42. Their density-of-states mass, with all bands and valleys, is 8.62 mₑ. At the edge's own wavevector, the next band of its spin lies 0.24 eV lower. Among the states within 0.1 eV of the edge, that vertical distance falls to about 0.01 eV."], "on_the_method": {"known_error": "We have no test on magnets or on bands as narrow as its holes', whose masses depend strongly on the functional and the U, and whose real carriers often hop as small polarons."}}, "run_times": {"this_property": ["r²SCAN+U single point with band energies, 6 runs (28 atoms, 126 k-points, spin-polarised): from 26 s (bands at 1 k-point) to 2.0 min (bands at 320 k-points) on 16 vCPUs (AMD EPYC), summing to 8.3 min.", "BoltzTraP2, band interpolation and Boltzmann transport (28 atoms, 10 bands, 492 irreducible k-points): 5 s on 4 vCPUs (AMD EPYC).", "Together these used 2.2 vCPU-hours."]}}